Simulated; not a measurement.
{"formula": "ZrTi2Pt4Sb4", "space_group": "I-42m", "property": "large polarons", "method": {"name": "r²SCAN, by Fröhlich's model and Feynman's solution of it, from the band masses, the Born charges and the vibrations at Γ", "program": "dft", "known_error": "In our tests on six simple semiconductors and halides, the electrons' coupling lay within 20% of the value that follows from measurements in five (listed by Devreese, arXiv:cond-mat/0004497) and was half of it in CuCl (whose measured phonon we took from memory), and holes, edges of d or f bands and compounds of Pb, Bi or Po weren't tested."}, "notes": ["Spin–orbit coupling is left out. Where an edge is made of the levels of Pt or Sb, other than s levels, it can change that carrier's mass severalfold, and the other values change with the mass.", "Masses are in electron masses, at the polar phonons' energy from each band edge, and α is the Fröhlich coupling. The model leaves out short-range forces, which can trap a carrier whatever its α.", "Here k is in the reciprocal vectors of the cell that is given.", "The remaining notes are on the crystal's structure and ground state.", "With spin–orbit coupling a gap in r²SCAN is usually too narrow, so it needn't be nearer the real one than the gap without."], "caution": "Some of these results are doubtful; see the notes after them.", "structure": {"cell": {"a": 6.278, "c": 12.281}, "sites": [["Zr", "2a", 0, 0, 0], ["Ti", "4d", 0, 0.5, 0.25], ["Pt", "8i", 0.2372, 0.2372, 0.1345], ["Sb", "4c", 0, 0.5, 0], ["Sb", "4e", 0, 0, 0.266]], "relaxed_in": "r²SCAN", "starting_structure": "a calculated one from the Open Quantum Materials Database"}, "values": {"electron_frohlich_coupling": 0.216, "electron_polaron_binding_meV": 5.4, "electron_polaron_mass_m_e": 0.87, "hole_frohlich_coupling": null, "hole_polaron_binding_meV": null, "hole_polaron_mass_m_e": null, "mean_longitudinal_polar_phonon_meV": 25}, "ground_state": {"method": "r²SCAN", "program": "dft", "energy_above_hull_meV_per_atom": 11, "magnetic_order": "none"}, "notes_on_the_results": {"notes": ["ε∞ is 17.33 and ε₀ is 20.8, and 1/ε∞ − 1/ε₀, as a mean over directions, is 0.00970. The longitudinal polar modes that screen most lie between 18 and 32 meV.", "Electrons, at the zone-boundary point k = (0, 0, 1): the conductivity mass is 0.84, and α uses ⟨√m⟩² = 0.89. Summed over the polar modes, α is 0.22, and with a mean phonon of 25 meV the length √(ħ/2mω) is 13.0 Å. The polaron is bound by 5.4 meV, and its mass is 0.87.", "Holes, at Γ: the conductivity mass is 0.83, and α uses ⟨√m⟩² = 1.1, over 3 bands. Summed over the polar modes, α is 0.24, and with a mean phonon of 25 meV the length √(ħ/2mω) is 11.8 Å. The polaron is bound by 6.0 meV, and its mass is 0.87. By direction and band, the masses run from about 0.27 to 2.3 or more, so one mass stands for them only roughly. None of these numbers for the holes counts as a value, since in r²SCAN another valley at the zone-boundary point k = (0.5, 0.5, 0.5), or a flat stretch of the band, lies within 0.05 eV of their edge, and the model leaves that out.", "With so narrow a calculated gap, ε∞ and a light band's mass can be far off, and the polarons' values with them.", "The remaining notes are on the crystal's structure and ground state.", "Without spin–orbit coupling, a narrow gap in r²SCAN of a compound of Sb, Te, Hg or Tl can be too wide as well as too narrow."]}, "run_times": {"this_property": ["r²SCAN DFPT Γ-point phonons, permittivity and Born charges with their ground state (11 atoms, 5×5×5 k-mesh, further k-points of its own for the field's response): 55 s on 16 vCPUs (AMD EPYC).", "r²SCAN single point with band energies, 4 runs (11 atoms, 36 k-points): from 14 s (bands at 13 k-points) to 32 s (bands at 49 k-points) on 4 vCPUs (AMD EPYC), summing to 93 s.", "Together these used 21 vCPU-minutes."]}}